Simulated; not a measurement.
{"formula": "EuS", "space_group": "Fm-3m", "property": "the optical frequencies, with the atoms that move in each", "method": {"name": "lattice dynamics at Γ, starting from the crystal as relaxed in LDA", "program": "our DFT code", "run_in": "LDA", "as_run": ["Our DFT code calculated the vibrations at Γ by perturbation theory in LDA, for the relaxed crystal, in its magnetic order."], "in_general": "The harmonic frequencies at the zone centre of the primitive cell are calculated in the ground state's own method and magnetic order, for a metal or an insulator. They leave out the longitudinal shift, anharmonicity and the rest of the zone, so they can't show that a crystal is stable. Against 15 or more crystals' measurements, r²SCAN's and HSE06's highest frequency was typically 2 or 3% off, more if soft. Our DFT code gives the force constants, or VASP the forces on displaced atoms, from which our own scripts take them. The scripts impose the crystal's symmetry and the acoustic sum rule, and find the modes.", "caveats": ["The ground state's runs didn't search the filling of the open d or f shell, so a state of lower energy, perhaps with a gap, may have been missed."]}, "notes": ["Our DFT code calculated the vibrations at Γ by perturbation theory in LDA, for the relaxed crystal, in its magnetic order."], "values": {"lowest_optical_vibration_at_Γ_in_cm⁻¹": 236, "highest_vibration_at_Γ_without_the_longitudinal_shift_in_cm⁻¹": 236}, "structure": {"cell": {"a": 5.654}, "sites": [["Eu", "4a", 0, 0, 0], ["S", "4b", 0.5, 0.5, 0.5]], "relaxed_in": "LDA", "starting_structure": "a measured one from the Crystallography Open Database"}, "notes_on_the_results": {"notes": ["Optical vibrations at Γ in cm⁻¹: 236 (×3). Its kinetic energy is 83% S and 17% Eu.", "Each element's frequency in cm⁻¹, if one of its atoms moved in every primitive cell, all in step, with the other atoms held, as a root mean square over sites and directions: Eu 99 and S 215. That leaves out the forces between an atom and its own copies, the nearest 4.0 Å away, so an atom that moved alone could be far faster. The root mean square of all the frequencies at Γ, with the three acoustic ones as zero, is 167 cm⁻¹."]}, "run_times": {"this_calculation": ["Our DFT code, LDA DFPT Γ-point phonons with their ground state (2 atoms, 17×17×17 k-mesh, spin-polarised): 91 s on 16 vCPUs (Intel Xeon)."]}}